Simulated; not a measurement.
{"formula": "Cs(BF4)2", "space_group": "C2/m", "property": "orbital make-up of the electronic states", "method": {"name": "r²SCAN, with Löwdin's projections of the states", "program": "our DFT code", "known_error": "In our tests on 61 crystals, our DFT code and VASP agreed within 0.05 eV on a centre and 1 point on a share nine times in ten, but another choice of orbitals often changes a share by 10 to 60% of itself, and typically moves a centre by 0.1 eV, or by 0.3 for an early metal's d and 0.7 for a metal's p."}, "notes": ["Our DFT code projects the states on free atoms' orbitals, made orthogonal by Löwdin's method, and our own script averages over energy, so counts and shares are approximate.", "A shell's centre is the mean energy of the middle 80% of its filled states, over all its element's atoms, and its marks are the means around their 10% and 90% points. Its count includes its share of the bonds, so a formally empty shell has one too.", "What a shell has below the lowest energy that is counted, as in the 2s bands of N, O and F, is left out, so its count can be short.", "Energies are from the valence-band top, and states are counted down to −12 eV, or −17 for Cs 5p. A shell may have gaps between its marks, so its centre is a mean and needn't be a level. Weight in a distant band can pull a mark far out, and the centre too.", "The shares of the highest filled and the lowest empty state are means over any states that are degenerate with them. Those within 0.3 eV can differ, since a flatter band nearby can outweigh that state.", "The rest of the states lies in shells that aren't named, such as most elements' outer s, or in no orbital, as between the atoms. Most metals' empty p shells aren't projected on, so their neighbours' counts and shares take in part of that weight.", "The empty d shell of Cs isn't projected on, so the other atoms' shares take in part of that weight.", "These states are calculated without spin–orbit coupling, which would split Cs 5p.", "The remaining notes are on the crystal's structure and ground state.", "Where the moments lie on non-metals, the gap in r²SCAN can be far narrower than a hybrid functional's.", "r²SCAN can choose the wrong magnetic order, or give one to a crystal that really has none."], "caution": "The crystal's structure or ground state is in some doubt; see the notes after the results.", "structure": {"cell": {"a": 8.592, "b": 6.88, "c": 7.326, "beta": 123.37}, "sites": [["Cs", "2a", 0, 0, 0], ["B", "4i", 0.2524, 0, 0.7129], ["F", "4i", 0.2134, 0, 0.5043], ["F", "4i", 0.4638, 0, 0.8435], ["F", "8j", 0.199, 0.1656, 0.7675]], "relaxed_in": "r²SCAN", "starting_structure": "a calculated one from the Alexandria database"}, "values": {"filled_shells": {"Cs 5p": {"electrons_per_atom": 6.0, "centre_eV": -3.17, "lower_mark_eV": -3.9, "upper_mark_eV": -2.0}, "B 2p": {"electrons_per_atom": 0.8, "centre_eV": -4.07, "lower_mark_eV": -4.8, "upper_mark_eV": -2.7}, "F 2p": {"electrons_per_atom": 5.5, "centre_eV": -2.0, "lower_mark_eV": -4.9, "upper_mark_eV": -0.3}}, "shares_within_0.3_eV_of_the_valence_band_top_percent": {"F 2p": 99, "the rest": 1}, "shares_within_0.3_eV_of_the_conduction_band_bottom_percent": {"F 2p": 99, "the rest": 1}, "shares_of_the_highest_filled_state_percent": {"F 2p": 99, "the rest": 1}, "shares_of_the_lowest_empty_state_percent": {"F 2p": 99, "the rest": 1}, "other_spins_edge_below_the_valence_band_top_eV": 0.02, "other_spins_edge_above_the_conduction_band_bottom_eV": 8.15, "top_and_bottom_have_opposite_spins": false}, "ground_state": {"method": "r²SCAN", "program": "our DFT code", "energy_above_hull_meV_per_atom": 38, "magnetic_order": "ferromagnetic", "kind_of_order_is_decided_in_this_method": false}, "notes_on_the_results": {"notes": ["The highest energy at which Cs 5p holds most of the states is −2.72 eV, and the next band begins 0.15 eV above that.", "The remaining notes are on the crystal's structure and ground state.", "The magnetic order is undecided, since the lowest states are too close to rank with confidence."]}, "run_times": {"this_property": ["Our DFT code, r²SCAN single point with density of states (11 atoms, 5×5×5 k-mesh, 12×12×12 k-mesh for the density of states, spin-polarised): 36 s on 16 vCPUs (AMD EPYC)."]}}